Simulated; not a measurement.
{"formula": "BiBrCl4", "space_group": "C2/c", "property": "relaxed structure and formation energy", "method": {"name": "r²SCAN+rVV10", "program": "dft", "known_error": "On layered crystals in our tests, it missed measured formation enthalpies by 0.08 eV per atom and volumes by 1.9% on average. Its competing phases and elements may have used any of our builds. Put on one zero, their energies agreed within 0.13 meV per atom in nine of ten, but about one magnetic run in fifty ended in another state."}, "notes": ["The values with spin–orbit coupling rest on a further run, with no atom moved. All the others leave it out. In our tests on four compounds of Pb, formation energies lay 0.12 eV per atom below measured enthalpies on average without the coupling, and 0.03 below with it.", "The hull is built from a list of measured and predicted phases of these elements, in the same method. Most of those were relaxed by a learned potential and then loosely by DFT, which in a few left the potential's cell as it was.", "Without spin–orbit coupling, which lowers free atoms of Tl, Pb, Bi and Po, the cohesive energy is too high.", "A label such as Cl1 counts that element's sites, in the structure's order.", "The formation energy is relative to rhombohedral Bi, solid Br₂ and Cl₂ molecules.", "Our list of phases has no other structure of this formula, so none was compared.", "The gap of a halide in r²SCAN+rVV10 is typically 25 to 35% too narrow, by our tests.", "With spin–orbit coupling a gap in r²SCAN+rVV10 is usually too narrow, so it needn't be nearer the real one than the gap without."], "caution": "Some of these results are doubtful; see the notes after them.", "values": {"formation_energy_eV_per_atom": -0.808, "energy_above_hull_meV_per_atom": 56, "cohesive_energy_eV_per_atom": 2.35, "band_gap_eV": 2.7, "gap_is_direct": false, "least_direct_gap_eV": 2.71, "density_g_per_cm3": 3.72, "volume_Å3_per_atom": 32.01, "magnetic_order": "none", "formation_energy_with_spin_orbit_eV_per_atom": -0.736, "band_gap_with_spin_orbit_eV": 2.28, "least_direct_gap_with_spin_orbit_eV": 2.28, "dimensions_of_bonding": 2, "is_polar": false, "nearest_neighbours_Å": {"Br–Cl": 2.41, "Bi–Cl": 2.67}, "neighbours": {"Bi": "6 Cl (2 at 2.67, 2 at 2.75 and 2 at 2.81 Å) [BiCl₆ octahedron, angles 82 to 113°]", "Br": "2 Cl at 2.41 Å (178° apart)", "Cl1": "2 Bi at 2.67 and 2.75 Å (98° apart)", "Cl2": "1 Br at 2.41 Å and 1 Bi at 2.81 Å (Br–Cl–Bi 86°)"}, "lowest_mixture_of_other_formulas": [{"formula": "BiCl3", "space_group": "Cmc2_1", "share_of_atoms": 0.667, "formation_energy_eV_per_atom": -1.23, "structure_is_from": "our own calculations"}, {"formula": "BrCl", "space_group": "Cmcm", "share_of_atoms": 0.333, "formation_energy_eV_per_atom": -0.132, "structure_is_from": "the Materials Project"}], "energy_above_that_mixture_meV_per_atom": 56}, "structure": {"cell": {"a": 5.958, "b": 19.377, "c": 6.662, "beta": 92.75}, "sites": [["Bi", "4e", 0, 0.0615, 0.25], ["Br", "4e", 0, 0.6639, 0.25], ["Cl", "8f", 0.2564, 0.036, 0.5958], ["Cl", "8f", 0.1887, 0.1616, 0.0045]], "relaxed_in": "r²SCAN+rVV10", "before_relaxation": {"source": "a calculated one from the Alexandria database", "space_group": "C2/c", "cell": {"a": 7.561, "b": 19.269, "c": 7.054, "beta": 93.66}, "sites": [["Bi", "4e", 0, 0.0541, 0.25], ["Br", "4e", 0, 0.6545, 0.25], ["Cl", "8f", 0.2026, 0.0455, 0.5857], ["Cl", "8f", 0.2029, 0.1582, 0.1034]]}}, "notes_on_the_results": {"notes": ["DFT reaches this structure both by itself and after a learned potential has taken the relaxation's first steps. No distortion of lower symmetry was looked for, except any that an order of spins or orbitals brings, so the crystal may be unstable against one.", "The crystal's relaxation moved far from the starting structure.", "Through its 6 Cl, Bi shares edges with 2 Bi. That count leaves out Br.", "The strongest bonds, judged by their lengths, form layers, and the shortest contact between those is Cl–Cl at 3.50 Å.", "No moments survive from a start with parallel spins.", "The band gap is indirect, from a point near k = (0.54, 0, 0.01) to a point near k = (0.39, 0.03, 0.11). At their nearest, the two edges' k-points lie 0.18 Å⁻¹ apart. The least direct gap lies at a point near k = (0.5, 0, 0). Here k is in the reciprocal axes of the conventional cell."]}, "run_times": {"relaxation_and_ground_state": ["The learned potential PET-MAD, first guess at the structure, which DFT may not use (12 atoms): 22 s on 4 vCPUs (AMD EPYC).", "r²SCAN+rVV10 single point, 3 runs (12 atoms): from 11 s to 21 s (both of those: 24 k-points, spin-polarised) on 4 vCPUs, summing to 46 s.", "r²SCAN+rVV10 relaxation, 2 runs (12 atoms): 9 s (108 k-points, 2 steps) and 11 s (24 k-points, 10 steps) on 16 vCPUs (AMD EPYC).", "r²SCAN+rVV10 relaxation, 2 runs (12 atoms): 16 s (15 k-points, 6 steps) and 26 s (12 k-points, 9 steps) on 4 vCPUs.", "r²SCAN+rVV10 single point with band energies, 2 runs (12 atoms, 36 k-points): 5 s (bands at 37 k-points) and 7 s (bands at 66 k-points) on 16 vCPUs (AMD EPYC).", "r²SCAN+rVV10 single point with band energies (12 atoms, 36 k-points, bands at 15 k-points): 23 s on 4 vCPUs (Intel Xeon).", "r²SCAN+rVV10+SOC single point with band energies, 2 runs (12 atoms, 15 k-points): 7 s (bands at 13 k-points) and 17 s (with a search for the band edges over many further k-points) on 16 vCPUs.", "Together these used 24 vCPU-minutes."]}}